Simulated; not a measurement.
{"material": "amorphous Zr₀.₇Ta₀.₃O₂.₁₅ on Si₃Ge", "family": "amorphous insulators on silicon, germanium and other cubic channels", "design": {"channel": "Si3Ge", "host": "Zr", "guest": "Ta", "share": 0.3, "nitrogen": 0}, "what": "one periodic stack of amorphous Zr₀.₇Ta₀.₃O₂.₁₅ and Si₃Ge(001), with two interfaces", "formula": "Ta10Zr24Ge24O89Si64", "method": "A stack is periodic, with two abrupt interfaces on Si₃Ge(001), and has no native oxide, interlayer, hydrogen or fixed charge. The insulator has just enough extra anions to take the electrons of the faces' cut bonds. The channel is an unstrained, ordered cell of eight atoms, and not a random alloy. The insulator was melted and quenched between the faces by the learned potential PET-MAD, with every mass set to 25 u, under restraints that keep the channel whole, its back bonds free of anions, the anions apart and the film unpolarised. Then r²SCAN relaxed it for up to about eight steps at one k-point, with the channel's inner planes held, and lined up the two sides by the potentials at their atoms. The insulator's edges are medians over 6 cells of the glass alone, which PET-MAD quenched and r²SCAN relaxed. They are from PBE0 with 1/ε∞ of exact exchange, in one snapshot of PET-MAD's zero-point and 300 K vibrations. The channel's edges are HSE06's at r²SCAN's lattice, with the valence edge raised as spin–orbit coupling raises r²SCAN's. The code is our DFT code, but for the channel's lattice and spin–orbit shift and the glass's ε∞, which are VASP's.", "check_against_measurements": {"summary": "This method failed its check, against internal photoemission from one group on 12 channels and photoemission from seven groups on silicon. Between channels, a change in the insulator's conduction edge over the channel's valence edge was 0.68 eV off (root mean square), where 0.5 was allowed and predicting no change gives 0.70. A change of insulator was 0.69 eV off for electrons, against 0.64, and 0.87 for holes, against 0.92. Without silica, both were about twice as far off as predicting no change. Against internal photoemission, the conduction edges of insulators other than silica lay 0.5 eV too low on silicon, on average, and 0.5 eV too high on germanium. Barriers for holes were 0.7 eV too high on average, and Al₂O₃'s and HfO₂'s on silicon 0.9 to 2.3 eV too high. Nine of the alloy channels weren't compared, SiGe among them. The channel's gap, which the barrier for electrons subtracts, is unchecked, as are the density, the permittivity and the bonds.", "properties": {}}, "caveats": ["The potential feels no long-range field, and it sets where the ions near the interface end up, and so the interface's dipole. Melting eight pairs again in r²SCAN moved their mean barriers by up to 0.7 eV, and the standard errors leave that out.", "A stack has a gap if r²SCAN gives it over 0.3 eV at its one k-point. The others are averaged in, and the mean is unsound if they are the majority.", "By our own rule, a cell is partly crystallised if its cations' strongest Bragg peak is over half a perfect crystal's. Glassy ones have 0.15 to 0.4 of it, and some lie between.", "The hybrid's gaps of these glasses can miss those of real films by about 2 eV either way. Silica's is 9.9 eV against a measured 8.9 (Afanas'ev and Stesmans, 2000)."], "against_photoemission": "This very pair wasn't compared. In the check's ZrO₂ on Si, the insulator's conduction edge over the channel's valence edge is 0.57 eV below the median of 3 series of measurements (whose values span 1.0 eV), and the barrier for holes is 0.30 eV above the median of 3 series of measurements (whose values span 0.6 eV). This design may miss by another amount.", "this_stack": {"electron_barrier_ev": null, "hole_barrier_ev": null, "r2scan_gap_at_one_k_point_ev": 1.058}, "mean_of_all_stacks": {"electron_barrier_ev": null, "hole_barrier_ev": null, "percent_with_a_gap": 90.0}, "partly_crystallised": false, "strongest_bragg_peak_of_the_cations": 0.401, "mean_atom_of_the_channel_faces": {"bonds_to_insulator_anions": 2.062, "bonds_to_insulator_cations": 0.0, "bonds_along_the_face": 0.0, "share_with_under_four_bonds": 0.0}, "largest_force_left_ev_angstrom": 0.108, "quench_ps": 13.8, "structure_from_learned_potential": {"lattice_angstrom": [[10.99, 0.0, 0.0], [0.0, 10.99, 0.0], [0.0, 0.0, 30.122]], "sites_fractional": [["Si", 0.9763, 0.9857, 0.456], ["Si", 0.2704, 0.273, 0.4569], ["Si", 0.0254, 0.5375, 0.4563], ["Si", 0.2357, 0.7375, 0.4583], ["Si", 0.525, 0.0325, 0.4544], ["Si", 0.7394, 0.2335, 0.457], ["Si", 0.4797, 0.4763, 0.457], ["Si", 0.7804, 0.7705, 0.4531], ["Ge", 0.123, 0.3788, 0.4135], ["Si", 0.3798, 0.1352, 0.4108], ["Ge", 0.1259, 0.8785, 0.4132], ["Si", 0.3793, 0.6287, 0.4139], ["Ge", 0.6251, 0.3725, 0.4121], ["Si", 0.8763, 0.1279, 0.4104], ["Ge", 0.6252, 0.8753, 0.4126], ["Si", 0.8853, 0.6327, 0.4083], ["Si", 0.001, 0.2528, 0.366], ["Ge", 0.254, 0.0033, 0.3664], ["Si", 0.0057, 0.7557, 0.3636], ["Ge", 0.2528, 0.5033, 0.366], ["Si", 0.5026, 0.2524, 0.3638], ["Ge", 0.7508, 0.0022, 0.3645], ["Si", 0.4997, 0.7506, 0.3664], ["Ge", 0.7533, 0.502, 0.3661], ["Si", 0.1236, 0.1264, 0.3192], ["Si", 0.3764, 0.3736, 0.3192], ["Si", 0.1236, 0.6264, 0.3192], ["Si", 0.3764, 0.8736, 0.3192], ["Si", 0.6236, 0.1264, 0.3192], ["Si", 0.8764, 0.3736, 0.3192], ["Si", 0.6236, 0.6264, 0.3192], ["Si", 0.8764, 0.8736, 0.3192], ["Si", 0.9986, 0.0014, 0.2746], ["Si", 0.2514, 0.2486, 0.2746], ["Si", 0.9986, 0.5014, 0.2746], ["Si", 0.2514, 0.7486, 0.2746], ["Si", 0.4986, 0.0014, 0.2746], ["Si", 0.7514, 0.2486, 0.2746], ["Si", 0.4986, 0.5014, 0.2746], ["Si", 0.7514, 0.7486, 0.2746], ["Ge", 0.1236, 0.3736, 0.229], ["Si", 0.3764, 0.1264, 0.229], ["Ge", 0.1236, 0.8736, 0.229], ["Si", 0.3764, 0.6264, 0.229], ["Ge", 0.6236, 0.3736, 0.229], ["Si", 0.8764, 0.1264, 0.229], ["Ge", 0.6236, 0.8736, 0.229], ["Si", 0.8764, 0.6264, 0.229], ["Si", 0.9986, 0.2486, 0.1824], ["Ge", 0.2514, 0.0014, 0.1824], ["Si", 0.9986, 0.7486, 0.1824], ["Ge", 0.2514, 0.5014, 0.1824], ["Si", 0.4986, 0.2486, 0.1824], ["Ge", 0.7514, 0.0014, 0.1824], ["Si", 0.4986, 0.7486, 0.1824], ["Ge", 0.7514, 0.5014, 0.1824], ["Si", 0.1236, 0.1264, 0.1368], ["Si", 0.3764, 0.3736, 0.1368], ["Si", 0.1236, 0.6264, 0.1368], ["Si", 0.3764, 0.8736, 0.1368], ["Si", 0.6236, 0.1264, 0.1368], ["Si", 0.8764, 0.3736, 0.1368], ["Si", 0.6236, 0.6264, 0.1368], ["Si", 0.8764, 0.8736, 0.1368], ["Si", 0.0, 0.9973, 0.087], ["Si", 0.2495, 0.2485, 0.0909], ["Si", 0.9955, 0.5035, 0.0903], ["Si", 0.2465, 0.7528, 0.0911], ["Si", 0.4967, 0.003, 0.0959], ["Si", 0.7511, 0.2514, 0.0894], ["Si", 0.4991, 0.5005, 0.0909], ["Si", 0.752, 0.7467, 0.0924], ["Ge", 0.1195, 0.3687, 0.0442], ["Si", 0.3832, 0.1246, 0.0487], ["Ge", 0.114, 0.8552, 0.0372], ["Si", 0.3821, 0.6374, 0.0482], ["Ge", 0.6129, 0.3698, 0.0418], ["Si", 0.8818, 0.1325, 0.0418], ["Ge", 0.618, 0.877, 0.0527], ["Si", 0.8844, 0.6415, 0.0444], ["Si", 0.9741, 0.2811, 0.9922], ["Ge", 0.2834, 0.9745, 0.0031], ["Si", 0.0744, 0.7304, 0.9672], ["Ge", 0.2432, 0.519, 0.0055], ["Si", 0.5129, 0.2147, 0.9964], ["Ge", 0.7262, 0.0167, 0.0051], ["Si", 0.495, 0.7706, 0.0015], ["Ge", 0.7609, 0.4962, 0.9994], ["O", 0.79, 0.6621, 0.6601], ["O", 0.619, 0.1222, 0.9801], ["O", 0.7563, 0.1386, 0.5927], ["O", 0.5703, 0.9231, 0.7089], ["O", 0.6134, 0.806, 0.7984], ["O", 0.2136, 0.4685, 0.6419], ["Zr", 0.762, 0.7536, 0.9404], ["Zr", 0.6104, 0.1006, 0.5515], ["O", 0.2529, 0.0111, 0.5664], ["O", 0.9045, 0.8772, 0.6695], ["O", 0.4421, 0.6448, 0.792], ["O", 0.6361, 0.1266, 0.4751], ["O", 0.8583, 0.0952, 0.6641], ["O", 0.1175, 0.6682, 0.7782], ["Zr", 0.3259, 0.0497, 0.7427], ["O", 0.6466, 0.1854, 0.6776], ["Zr", 0.8395, 0.1562, 0.8158], ["Zr", 0.0854, 0.3363, 0.6345], ["O", 0.6731, 0.4072, 0.6701], ["O", 0.5584, 0.3729, 0.8994], ["O", 0.8769, 0.8785, 0.4656], ["O", 0.5115, 0.7834, 0.5525], ["O", 0.949, 0.1604, 0.7533], ["Ta", 0.1369, 0.746, 0.7191], ["O", 0.0182, 0.2704, 0.9408], ["O", 0.4855, 0.7146, 0.652], ["O", 0.1358, 0.3225, 0.7022], ["Zr", 0.6294, 0.5832, 0.6579], ["Ta", 0.3835, 0.8917, 0.5475], ["O", 0.0152, 0.2522, 0.8324], ["O", 0.0133, 0.275, 0.5682], ["O", 0.4946, 0.0049, 0.5895], ["O", 0.162, 0.8448, 0.667], ["Zr", 0.8507, 0.9669, 0.6083], ["O", 0.2765, 0.6405, 0.6991], ["O", 0.0255, 0.6495, 0.6911], ["Zr", 0.1192, 0.1301, 0.5483], ["O", 0.2677, 0.873, 0.7644], ["O", 0.968, 0.4954, 0.6002], ["Ta", 0.3811, 0.3818, 0.9127], ["O", 0.9774, 0.4521, 0.7748], ["O", 0.02, 0.0445, 0.5024], ["O", 0.3427, 0.0131, 0.6722], ["O", 0.6517, 0.5452, 0.8437], ["O", 0.9753, 0.7542, 0.8369], ["O", 0.7719, 0.9222, 0.9612], ["O", 0.4372, 0.4007, 0.6995], ["O", 0.4281, 0.5179, 0.6012], ["Ta", 0.7115, 0.4335, 0.8839], ["O", 0.1865, 0.9758, 0.8586], ["O", 0.744, 0.7887, 0.8786], ["O", 0.7287, 0.9451, 0.5512], ["O", 0.2105, 0.1559, 0.7702], ["O", 0.1791, 0.1794, 0.6176], ["O", 0.793, 0.9448, 0.7443], ["Ta", 0.95, 0.0238, 0.7117], ["O", 0.4507, 0.9971, 0.7918], ["Zr", 0.6167, 0.0367, 0.7636], ["Zr", 0.8022, 0.85, 0.8225], ["O", 0.5333, 0.2626, 0.5564], ["O", 0.5414, 0.5085, 0.5043], ["O", 0.2348, 0.3138, 0.8907], ["Zr", 0.1018, 0.8683, 0.8127], ["O", 0.2345, 0.4322, 0.7739], ["O", 0.6596, 0.5963, 0.5898], ["O", 0.3923, 0.8612, 0.9787], ["Zr", 0.6996, 0.7609, 0.5592], ["O", 0.8604, 0.3725, 0.988], ["O", 0.5918, 0.7168, 0.9666], ["O", 0.4292, 0.8816, 0.8792], ["O", 0.1462, 0.6778, 0.6014], ["O", 0.1726, 0.7858, 0.9315], ["O", 0.2585, 0.027, 0.9465], ["O", 0.6794, 0.877, 0.6341], ["O", 0.1181, 0.5935, 0.9785], ["O", 0.329, 0.8418, 0.6087], ["O", 0.8762, 0.7802, 0.5855], ["O", 0.4703, 0.001, 0.5044], ["Zr", 0.5838, 0.3088, 0.7238], ["O", 0.9409, 0.9849, 0.8223], ["Zr", 0.8887, 0.3933, 0.5492], ["O", 0.1019, 0.0567, 0.6862], ["O", 0.0357, 0.8826, 0.7457], ["Zr", 0.2715, 0.5732, 0.821], ["Ta", 0.6219, 0.6169, 0.7843], ["O", 0.706, 0.2008, 0.7679], ["Zr", 0.4908, 0.8996, 0.6477], ["O", 0.3763, 0.4983, 0.865], ["Ta", 0.7639, 0.2601, 0.6416], ["Zr", 0.9757, 0.6639, 0.6245], ["Zr", 0.0578, 0.3543, 0.8835], ["Ta", 0.96, 0.578, 0.8156], ["O", 0.134, 0.6334, 0.471], ["O", 0.3712, 0.3781, 0.4682], ["O", 0.0348, 0.9966, 0.5986], ["Zr", 0.2729, 0.4517, 0.7079], ["O", 0.2576, 0.754, 0.8417], ["O", 0.9429, 0.729, 0.9454], ["O", 0.292, 0.8055, 0.5029], ["O", 0.8076, 0.6599, 0.7915], ["O", 0.795, 0.288, 0.5022], ["O", 0.892, 0.4893, 0.8639], ["O", 0.7331, 0.7074, 0.4983], ["Ta", 0.1952, 0.9929, 0.6336], ["Zr", 0.3067, 0.6416, 0.6275], ["O", 0.3315, 0.4873, 0.9563], ["O", 0.6178, 0.4587, 0.7625], ["Zr", 0.0888, 0.2942, 0.7679], ["O", 0.7112, 0.022, 0.8235], ["O", 0.2183, 0.2158, 0.5024], ["Zr", 0.5572, 0.4416, 0.565], ["O", 0.1121, 0.5177, 0.8511], ["O", 0.6379, 0.6721, 0.722], ["O", 0.4763, 0.1623, 0.7387], ["O", 0.9156, 0.319, 0.6585], ["O", 0.9558, 0.4941, 0.5006], ["Ta", 0.2734, 0.9032, 0.9039], ["O", 0.7425, 0.5301, 0.9382], ["Zr", 0.423, 0.8285, 0.8148], ["O", 0.736, 0.3712, 0.588], ["O", 0.7749, 0.2834, 0.8608], ["O", 0.4262, 0.2562, 0.956], ["Zr", 0.7374, 0.8203, 0.6963]]}, "structure_after_r2scan": {"lattice_angstrom": [[10.99, 0.0, 0.0], [0.0, 10.99, 0.0], [0.0, 0.0, 30.122]], "sites_fractional": [["Si", 0.9749, 0.9812, 0.4563], ["Si", 0.2703, 0.2713, 0.457], ["Si", 0.0241, 0.5358, 0.4572], ["Si", 0.2338, 0.733, 0.4584], ["Si", 0.5238, 0.0289, 0.4537], ["Si", 0.7377, 0.2297, 0.4568], ["Si", 0.4772, 0.4738, 0.4583], ["Si", 0.7791, 0.7694, 0.4529], ["Ge", 0.1207, 0.3768, 0.4146], ["Si", 0.379, 0.1341, 0.4111], ["Ge", 0.1255, 0.8762, 0.4136], ["Si", 0.379, 0.6268, 0.4149], ["Ge", 0.6239, 0.3723, 0.4133], ["Si", 0.8765, 0.1256, 0.4112], ["Ge", 0.6237, 0.8725, 0.4128], ["Si", 0.8846, 0.6312, 0.4092], ["Si", 0.9999, 0.2514, 0.3659], ["Ge", 0.2534, 0.0023, 0.3661], ["Si", 0.0043, 0.7538, 0.3636], ["Ge", 0.2518, 0.5019, 0.3663], ["Si", 0.5023, 0.252, 0.3639], ["Ge", 0.75, 0.0014, 0.3645], ["Si", 0.4981, 0.7485, 0.3661], ["Ge", 0.753, 0.5014, 0.3661], ["Si", 0.1236, 0.1264, 0.3192], ["Si", 0.3764, 0.3736, 0.3192], ["Si", 0.1236, 0.6264, 0.3192], ["Si", 0.3764, 0.8736, 0.3192], ["Si", 0.6236, 0.1264, 0.3192], ["Si", 0.8764, 0.3736, 0.3192], ["Si", 0.6236, 0.6264, 0.3192], ["Si", 0.8764, 0.8736, 0.3192], ["Si", 0.9986, 0.0014, 0.2746], ["Si", 0.2514, 0.2486, 0.2746], ["Si", 0.9986, 0.5014, 0.2746], ["Si", 0.2514, 0.7486, 0.2746], ["Si", 0.4986, 0.0014, 0.2746], ["Si", 0.7514, 0.2486, 0.2746], ["Si", 0.4986, 0.5014, 0.2746], ["Si", 0.7514, 0.7486, 0.2746], ["Ge", 0.1236, 0.3736, 0.229], ["Si", 0.3764, 0.1264, 0.229], ["Ge", 0.1236, 0.8736, 0.229], ["Si", 0.3764, 0.6264, 0.229], ["Ge", 0.6236, 0.3736, 0.229], ["Si", 0.8764, 0.1264, 0.229], ["Ge", 0.6236, 0.8736, 0.229], ["Si", 0.8764, 0.6264, 0.229], ["Si", 0.9986, 0.2486, 0.1824], ["Ge", 0.2514, 0.0014, 0.1824], ["Si", 0.9986, 0.7486, 0.1824], ["Ge", 0.2514, 0.5014, 0.1824], ["Si", 0.4986, 0.2486, 0.1824], ["Ge", 0.7514, 0.0014, 0.1824], ["Si", 0.4986, 0.7486, 0.1824], ["Ge", 0.7514, 0.5014, 0.1824], ["Si", 0.1236, 0.1264, 0.1368], ["Si", 0.3764, 0.3736, 0.1368], ["Si", 0.1236, 0.6264, 0.1368], ["Si", 0.3764, 0.8736, 0.1368], ["Si", 0.6236, 0.1264, 0.1368], ["Si", 0.8764, 0.3736, 0.1368], ["Si", 0.6236, 0.6264, 0.1368], ["Si", 0.8764, 0.8736, 0.1368], ["Si", 0.0004, 0.9963, 0.0875], ["Si", 0.2503, 0.2473, 0.0917], ["Si", 0.9949, 0.5035, 0.0902], ["Si", 0.2475, 0.7519, 0.0913], ["Si", 0.4981, 0.0018, 0.0965], ["Si", 0.7508, 0.2513, 0.0897], ["Si", 0.4996, 0.4991, 0.0916], ["Si", 0.7532, 0.7444, 0.0931], ["Ge", 0.1226, 0.3671, 0.0447], ["Si", 0.3835, 0.1237, 0.0498], ["Ge", 0.1154, 0.8559, 0.0377], ["Si", 0.3841, 0.6359, 0.049], ["Ge", 0.6134, 0.3714, 0.0418], ["Si", 0.8818, 0.1302, 0.0425], ["Ge", 0.6208, 0.8762, 0.0536], ["Si", 0.8873, 0.6468, 0.044], ["Si", 0.9749, 0.28, 0.9949], ["Ge", 0.2868, 0.9728, 0.0049], ["Si", 0.0757, 0.731, 0.9707], ["Ge", 0.2435, 0.5195, 0.0073], ["Si", 0.5135, 0.2141, 0.9993], ["Ge", 0.7266, 0.0159, 0.006], ["Si", 0.4979, 0.7692, 0.0033], ["Ge", 0.7637, 0.4973, 0.0023], ["O", 0.786, 0.6514, 0.6603], ["O", 0.6189, 0.122, 0.9819], ["O", 0.7554, 0.1304, 0.5933], ["O", 0.57, 0.9136, 0.709], ["O", 0.6132, 0.7948, 0.7992], ["O", 0.2167, 0.4576, 0.6419], ["Zr", 0.7648, 0.7527, 0.9423], ["Zr", 0.6121, 0.0939, 0.5504], ["O", 0.2547, 0.0066, 0.5668], ["O", 0.9024, 0.8667, 0.6701], ["O", 0.4426, 0.6331, 0.793], ["O", 0.6349, 0.1221, 0.4753], ["O", 0.8581, 0.0844, 0.6642], ["O", 0.1154, 0.6568, 0.7781], ["Zr", 0.326, 0.0398, 0.7425], ["O", 0.649, 0.1752, 0.6791], ["Zr", 0.836, 0.1478, 0.8177], ["Zr", 0.0837, 0.3293, 0.6347], ["O", 0.6691, 0.3981, 0.6704], ["O", 0.5576, 0.3717, 0.9019], ["O", 0.8742, 0.8763, 0.468], ["O", 0.5083, 0.7762, 0.556], ["O", 0.9472, 0.1474, 0.7542], ["Ta", 0.1354, 0.7387, 0.72], ["O", 0.0141, 0.2672, 0.9427], ["O", 0.4824, 0.7118, 0.6539], ["O", 0.131, 0.315, 0.7024], ["Zr", 0.6216, 0.5732, 0.6574], ["Ta", 0.3827, 0.8869, 0.5473], ["O", 0.0147, 0.2436, 0.8331], ["O", 0.0112, 0.2657, 0.5689], ["O", 0.4955, 0.0005, 0.5891], ["O", 0.168, 0.8389, 0.6694], ["Zr", 0.8497, 0.9575, 0.6086], ["O", 0.275, 0.6298, 0.7], ["O", 0.0234, 0.6436, 0.6916], ["Zr", 0.1206, 0.1249, 0.5477], ["O", 0.2645, 0.8635, 0.7648], ["O", 0.97, 0.4843, 0.6019], ["Ta", 0.3786, 0.3776, 0.9151], ["O", 0.9741, 0.4407, 0.7751], ["O", 0.0204, 0.0377, 0.5033], ["O", 0.3438, 0.0091, 0.6723], ["O", 0.6506, 0.5403, 0.8452], ["O", 0.9753, 0.7443, 0.8368], ["O", 0.7695, 0.9219, 0.9611], ["O", 0.4349, 0.3887, 0.703], ["O", 0.4438, 0.5092, 0.6098], ["Ta", 0.7109, 0.4285, 0.8858], ["O", 0.1857, 0.9644, 0.8606], ["O", 0.7468, 0.7835, 0.8796], ["O", 0.7283, 0.9372, 0.5521], ["O", 0.2111, 0.147, 0.77], ["O", 0.1772, 0.171, 0.6184], ["O", 0.7919, 0.9326, 0.7448], ["Ta", 0.9483, 0.0129, 0.7122], ["O", 0.4497, 0.9844, 0.7918], ["Zr", 0.6163, 0.0252, 0.7642], ["Zr", 0.8017, 0.8396, 0.823], ["O", 0.5355, 0.2546, 0.5591], ["O", 0.5361, 0.5046, 0.5069], ["O", 0.2313, 0.3089, 0.8938], ["Zr", 0.101, 0.8604, 0.8141], ["O", 0.2314, 0.4199, 0.7744], ["O", 0.664, 0.5877, 0.5896], ["O", 0.3958, 0.8599, 0.9801], ["Zr", 0.6972, 0.7528, 0.5589], ["O", 0.8649, 0.375, 0.9923], ["O", 0.5953, 0.7128, 0.969], ["O", 0.4289, 0.8712, 0.8797], ["O", 0.145, 0.6699, 0.605], ["O", 0.1774, 0.7812, 0.9345], ["O", 0.2611, 0.0241, 0.9477], ["O", 0.6787, 0.8688, 0.6343], ["O", 0.1166, 0.5923, 0.9811], ["O", 0.3267, 0.838, 0.6093], ["O", 0.8735, 0.771, 0.5861], ["O", 0.4713, 0.9932, 0.5042], ["Zr", 0.5841, 0.2984, 0.725], ["O", 0.9402, 0.9753, 0.8238], ["Zr", 0.8888, 0.3857, 0.549], ["O", 0.101, 0.0471, 0.6871], ["O", 0.0329, 0.8729, 0.7465], ["Zr", 0.2699, 0.5619, 0.8215], ["Ta", 0.621, 0.6055, 0.785], ["O", 0.7053, 0.1906, 0.7698], ["Zr", 0.491, 0.8962, 0.6472], ["O", 0.3738, 0.4898, 0.8657], ["Ta", 0.7625, 0.2517, 0.6419], ["Zr", 0.971, 0.6543, 0.6253], ["Zr", 0.0547, 0.3463, 0.8847], ["Ta", 0.9591, 0.568, 0.8153], ["O", 0.1327, 0.6305, 0.4733], ["O", 0.3678, 0.3776, 0.4707], ["O", 0.036, 0.9844, 0.6002], ["Zr", 0.2707, 0.4406, 0.7085], ["O", 0.257, 0.7418, 0.8414], ["O", 0.9467, 0.7331, 0.9463], ["O", 0.2906, 0.7997, 0.5038], ["O", 0.8067, 0.6486, 0.7916], ["O", 0.7915, 0.2817, 0.5031], ["O", 0.8906, 0.4823, 0.8641], ["O", 0.7285, 0.7041, 0.4977], ["Ta", 0.1941, 0.9861, 0.6335], ["Zr", 0.3072, 0.6355, 0.63], ["O", 0.3303, 0.4871, 0.9572], ["O", 0.6193, 0.4464, 0.7643], ["Zr", 0.0864, 0.2827, 0.7683], ["O", 0.7101, 0.0117, 0.8242], ["O", 0.2182, 0.2131, 0.5029], ["Zr", 0.5586, 0.4336, 0.5664], ["O", 0.1098, 0.5082, 0.8513], ["O", 0.6348, 0.6589, 0.7222], ["O", 0.4775, 0.1512, 0.7403], ["O", 0.9131, 0.3091, 0.6596], ["O", 0.9554, 0.4907, 0.5019], ["Ta", 0.2756, 0.8981, 0.9065], ["O", 0.7449, 0.5231, 0.9396], ["Zr", 0.4226, 0.8172, 0.8161], ["O", 0.7371, 0.3638, 0.5889], ["O", 0.7735, 0.2758, 0.8631], ["O", 0.4255, 0.2553, 0.9588], ["Zr", 0.7348, 0.8083, 0.6964]]}, "definitions": "The barrier for holes is the channel's valence edge less the insulator's, and that for electrons is the insulator's conduction edge less the channel's. By our own rule, the glass's valence edge passes over one filled level for every 20 anions, which in oxides usually puts it 0.2 to 0.7 eV under the highest, and with nitrogen can put it further. Its conduction edge passes over up to as many empty levels that are spread over fewer than ten atoms.", "notes_on_the_results": {"why_null": "On silicon, melts by this potential put the conduction edges of Al₂O₃, AlN and ZrO₂ 0.9 to 1.7 eV below those from internal photoemission. Si₃Ge wasn't compared, but its faces are mostly silicon, so its barriers are left null too where the cations are mostly Al or mostly Zr."}, "run_times": ["r²SCAN and HSE06 on the channel's crystal in our DFT code (8 atoms): 120 s on 16 vCPUs (Intel Xeon).", "melt, quench and vibrations of the glass with PET-MAD, 6 runs (104 atoms): 2,234 to 3,612 s each on 4 vCPUs (AMD EPYC).", "r²SCAN relaxation of the glass in our DFT code, 6 runs (104 atoms): 154 to 640 s each on 16 vCPUs (AMD EPYC, Intel Xeon).", "levels of the glass in our DFT code, once with HSE06 and twice with dielectric-dependent PBE0, 6 runs (104 atoms): 223 to 588 s each on 16 vCPUs (AMD EPYC, Intel Xeon).", "melt and quench of the insulator on the channel with PET-MAD, 10 runs (211 atoms): 660 to 1,141 s each on 16 vCPUs (AMD EPYC, Intel Xeon).", "r²SCAN relaxation of the stack in our DFT code, 10 runs (211 atoms): 143 to 467 s each on 16 vCPUs (Intel Xeon)."]}